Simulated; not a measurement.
{"formula": "LiTaTe3O12", "space_group": "P1", "property": "relaxed structure and formation energy", "method": {"name": "r²SCAN", "program": "our DFT code", "known_error": "On oxides and halides in our tests, it missed measured formation enthalpies by 0.07 eV per atom and volumes by 1% on average. Its competing phases and elements may have used any of our builds. Put on one zero, their energies agreed within 0.13 meV per atom in nine of ten, but about one magnetic run in fifty ended in another state."}, "notes": ["A learned potential took the relaxation's first steps, and DFT finished it. No distortion of lower symmetry was looked for, except any that an order of spins or orbitals brings, so the crystal may be unstable against one.", "The values with spin–orbit coupling rest on a further run, with no atom moved. All the others leave it out. In our tests on six compounds, our DFT code and VASP differed by 0.01 eV per atom on average in the coupling's effect on the formation energy.", "The hull is built from a list of measured and predicted phases of these elements, in the same method. Most of those were relaxed by a learned potential and then loosely by DFT, which in a few left the potential's cell as it was.", "In our tests the cohesive energies of 22 transition metals missed by 0.4 eV per atom on average, and a compound carries its elements' errors in proportion.", "A label such as Te1 counts that element's sites, in the structure's order.", "The formation energy is relative to bcc Li, bcc Ta, trigonal Te and O₂ molecules.", "Our list of phases has no other structure of this formula, so none was compared.", "The gap in r²SCAN is typically 20 to 30% too narrow, by our tests."], "caution": "Some of these results are doubtful; see the notes after them.", "structure": {"cell": {"a": 5.051, "b": 5.303, "c": 7.332, "alpha": 86.44, "beta": 89.95, "gamma": 89.89}, "sites": [["Li", "1a", -0.0025, -0.0097, -0.0036], ["Ta", "1a", 0.9919, 0.5665, 0.7783], ["Te", "1a", 0.4915, 0.0717, 0.7822], ["Te", "1a", 0.4993, 0.0709, 0.2888], ["Te", "1a", 0.997, 0.5663, 0.2872], ["O", "1a", 0.1139, 0.5709, 0.5292], ["O", "1a", 0.1877, 0.8827, 0.2214], ["O", "1a", 0.1869, 0.2535, 0.8505], ["O", "1a", 0.2972, 0.777, 0.8448], ["O", "1a", 0.3071, 0.3762, 0.2209], ["O", "1a", 0.3675, 0.0703, 0.5332], ["O", "1a", 0.6258, 0.0741, 0.039], ["O", "1a", 0.6761, 0.3773, 0.7334], ["O", "1a", 0.6878, 0.7625, 0.353], ["O", "1a", 0.802, 0.8894, 0.7409], ["O", "1a", 0.8095, 0.2574, 0.3506], ["O", "1a", 0.8898, 0.5846, 0.043]], "relaxed_in": "r²SCAN", "before_relaxation": {"source": "a guess, made by putting other elements into another crystal's structure, and relaxing or resizing it with learned potentials", "space_group": "P1", "cell": {"a": 5.074, "b": 5.311, "c": 7.349, "alpha": 86.69, "beta": 89.9, "gamma": 89.86}, "sites": [["Li", "1a", 0, 0, 0], ["Ta", "1a", 0.9926, 0.569, 0.779], ["Te", "1a", 0.4921, 0.0733, 0.782], ["Te", "1a", 0.499, 0.069, 0.2893], ["Te", "1a", 0.9965, 0.5644, 0.2878], ["O", "1a", 0.1146, 0.5716, 0.5298], ["O", "1a", 0.1861, 0.8832, 0.2207], ["O", "1a", 0.1866, 0.2552, 0.8505], ["O", "1a", 0.2972, 0.7773, 0.8449], ["O", "1a", 0.3083, 0.3755, 0.2189], ["O", "1a", 0.363, 0.071, 0.5329], ["O", "1a", 0.6288, 0.0741, 0.0398], ["O", "1a", 0.6785, 0.3787, 0.7334], ["O", "1a", 0.6848, 0.7591, 0.3559], ["O", "1a", 0.8027, 0.8893, 0.7399], ["O", "1a", 0.8106, 0.2536, 0.3535], ["O", "1a", 0.8888, 0.5828, 0.0427]]}}, "values": {"formation_energy_eV_per_atom": -1.537, "energy_above_hull_meV_per_atom": 4, "cohesive_energy_eV_per_atom": 4.5, "band_gap_eV": 2.47, "density_g_per_cm3": 6.46, "volume_Å3_per_atom": 11.53, "magnetic_order": "none", "formation_energy_with_spin_orbit_eV_per_atom": -1.524, "band_gap_with_spin_orbit_eV": 2.47, "dimensions_of_bonding": 3, "is_polar": true, "nearest_neighbours_Å": {"Te–O": 1.87, "Ta–O": 1.93, "Li–O": 1.96}, "neighbours": {"Li": "6 O (3 at 1.96, 1 at 2.21 and 2 at 2.23 Å) [LiO₆ octahedron, uneven bonds, angles 74 to 113°]", "Ta": "6 O at 1.93 to 2.02 Å [TaO₆ octahedron, angles 84 to 95°]", "Te1, Te2 and Te3": "6 O at 1.87 to 2.00 Å [TeO₆ octahedron, angles 84 to 95°]", "O1 and O8": "1 Te at 1.87 to 1.89 Å and 1 Ta at 1.93 Å (Te–O–Ta 143 to 146°)", "O2 and O7": "2 Te at 1.94 to 2.00 Å and 1 Li at 1.96 Å", "O3": "1 Te at 1.90 Å, 1 Li at 1.96 Å and 1 Ta at 1.97 Å", "O4, O10 and O12": "1 Te at 1.87 to 1.88 Å, 1 Ta at 1.97 to 2.02 Å and 1 Li at 2.21 to 2.23 Å", "O5, O6, O9 and O11": "2 Te at 1.91 to 1.95 Å (141 to 142° apart)"}, "shortest_distances_of_other_pairs_Å": {"Li–Ta": 2.84}, "lowest_mixture_of_other_formulas": [{"formula": "LiTaTeO6", "space_group": "R3", "share_of_atoms": 0.529, "formation_energy_eV_per_atom": -2.084, "structure_is_from": "our own calculations"}, {"formula": "TeO3", "space_group": "R-3c", "share_of_atoms": 0.471, "formation_energy_eV_per_atom": -0.932, "structure_is_from": "the Materials Project"}], "energy_above_that_mixture_meV_per_atom": 4}, "notes_on_the_results": {"notes": ["Through its 6 O, Li shares a face with 1 Ta, edges with 3 Te, and corners with 1 Ta and 2 Te. Through its 6 O, Ta shares a face with 1 Li, and corners with 1 Li and 6 Te. Through its 6 O, Te1 shares edges with 2 Li, and corners with 4 Ta and 2 Te (Te–O–Te 141°). Through its 6 O, Te2 shares corners with 2 Li and 6 Te (Te–O–Te 141 to 142°). Through its 6 O, Te3 shares an edge with 1 Li, and corners with 2 Ta and 4 Te (Te–O–Te 141 to 142°).", "The relaxed crystal is itself among the listed phases, one built by analogy with a form of LiNbTe₃O₁₂.", "No moments survive from a start with parallel spins.", "Whether the band gap is direct is left open, since the calculated cell is nearly 2 copies of a smaller one, whose bands it folds together."]}, "run_times": {"relaxation_and_ground_state": ["The learned potential PET-MAD, first guess at the structure, which DFT may not use (17 atoms): 11 s on 4 vCPUs (AMD EPYC).", "Our DFT code, r²SCAN single point, 2 runs (17 atoms): 16 s (60 k-points, spin-polarised) and 17 s (200 k-points) on 16 vCPUs (Intel Xeon).", "Our DFT code, r²SCAN single point (17 atoms, 36 k-points): 21 s on 4 vCPUs (Intel Xeon).", "Our DFT code, r²SCAN relaxation (17 atoms, 60 k-points, 6 steps): 13 s on 16 vCPUs (Intel Xeon).", "Our DFT code, r²SCAN single point with band energies (17 atoms, 60 k-points, bands at 133 k-points): 19 s on 16 vCPUs (Intel Xeon).", "Our DFT code, r²SCAN single point with band energies (17 atoms, 60 k-points, bands at 22 k-points): 36 s on 4 vCPUs (Intel Xeon).", "Our DFT code, r²SCAN+SOC single point with band energies (17 atoms, 36 k-points, bands at 13 k-points): 9 s on 16 vCPUs (AMD EPYC).", "Together these used 24 vCPU-minutes."]}}